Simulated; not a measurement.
{"formula": "Cs3Ag3Sb2", "space_group": "R-3m", "property": "spin–orbit splittings at the band edges", "method": {"name": "r²SCAN with spin–orbit coupling", "program": "dft", "known_error": "In our tests on 11 semiconductors with no atom heavier than tellurium, r²SCAN's split-off energies were typically 5% under the measured ones (in Carrier and Wei, arXiv:cond-mat/0403409), while its gaps are usually too narrow, and its spin splittings have had only one test against measurement (Sakano et al., arXiv:1205.3005)."}, "notes": ["The bands, and so the gap, were made self-consistent with spin–orbit coupling, with no atom moved.", "The crystal has an inversion, which with time reversal keeps every level twofold, so no band's spins are split.", "Coordinates of k are in the reciprocal axes of the conventional cell.", "The remaining notes are on the crystal's structure and ground state.", "The gap in r²SCAN+rVV10 is typically 20 to 30% too narrow, by our tests."], "structure": {"cell": {"a": 6.603, "c": 23.015}, "sites": [["Cs", "3a", 0, 0, 0], ["Cs", "6c", 0, 0, 0.414], ["Ag", "9d", 0.5, 0, 0.5], ["Sb", "6c", 0, 0, 0.2497]], "relaxed_in": "r²SCAN+rVV10", "starting_structure": "a calculated one, made by putting other elements into a structure from the Materials Project or the Crystallography Open Database and relaxing it with the learned potential PET-OMat"}, "values": {"r²SCAN_gap_without_the_coupling_eV": 1.52, "r²SCAN_gap_with_the_coupling_eV": 1.49, "valence_top_at": "near k = (0.2, 0.4, 0.99)", "conduction_bottom_at": "zone-boundary point k = (0, 0, 1.5)", "valence_spin_splitting_meV": 0, "valence_spin_splitting_coefficient_α_eV_Å": 0, "conduction_spin_splitting_meV": 0, "conduction_spin_splitting_coefficient_α_eV_Å": 0}, "ground_state": {"method": "r²SCAN+rVV10", "program": "dft", "energy_above_hull_meV_per_atom": 0, "magnetic_order": "none"}, "notes_on_the_results": {"notes": ["Without the coupling, neither edge is a threefold level that lies clear of the other bands, so no split-off energy is given."]}, "run_times": {"this_property": ["r²SCAN single point, 2 runs (8 atoms): 8 s (36 k-points) and 18 s (196 k-points) on 4 vCPUs (Intel Xeon).", "r²SCAN single point with band energies, 2 runs (8 atoms, 36 k-points): 14 s (bands at 18 k-points) and 25 s (bands at 40 k-points) on 4 vCPUs (Intel Xeon).", "r²SCAN+SOC single point with band energies (8 atoms, 36 k-points, with a search for the band edges over many further k-points): 14 s on 16 vCPUs (Intel Xeon).", "Together these used 8.1 vCPU-minutes."]}}